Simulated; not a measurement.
{"formula": "Co5Si", "space_group": "Pmmn", "property": "magnetic moments under pressure", "method": {"name": "r²SCAN, from cells of slightly less and more volume with the shape and atoms relaxed, at 0 K", "program": "dft", "known_error": "In our tests of r²SCAN on three strongly magnetic metals, the net moment's fall with pressure was within 12% of the measured one in two of them, but three times too small in YFe₂, and in 29 crystals whose d ln m/d ln V was 1 or more, another meta-GGA found no magnetic order in half, and typically differed by a factor of two in the rest."}, "notes": ["The remaining notes are on the crystal's structure and ground state.", "r²SCAN puts the magnetic metals Cr, Fe and Co too low in energy beside many of their compounds, so one that has been made can seem unstable, most of all where that element is among its competing phases.", "r²SCAN can give a metal moments that are too large, or that the real one lacks, and can choose the wrong order."], "structure": {"origin_choice": 2, "cell": {"a": 3.558, "b": 7.406, "c": 4.933}, "sites": [["Co", "2a", 0.25, 0.25, 0.135], ["Co", "4e", 0.25, 0.5825, 0.1193], ["Co", "4e", 0.25, 0.5823, 0.6229], ["Si", "2a", 0.25, 0.25, 0.6328]], "relaxed_in": "r²SCAN", "starting_structure": "a calculated one from the Alexandria database"}, "values": {"log_moment_slope_with_log_volume": 0.48, "hydrostatic_bulk_modulus_GPa": 190}, "ground_state": {"method": "r²SCAN", "program": "dft", "energy_above_hull_meV_per_atom": 72, "magnetic_order": "ferromagnetic"}, "notes_on_the_results": {"notes": ["With 2% less and more volume (steps of 0.02 in ln V), and the shape and atoms relaxed, in the same magnetic order, the pressure changes by +3.88 and −3.74 GPa, which is a bulk modulus of 190 GPa. Each 1% of volume changes a by 0.33%, b by 0.33% and c by 0.34%.", "The integral of the spin density's size, which is 1.54 μB per atom, changes by −0.94% when squeezed and by +0.97% when stretched, so d ln m/d ln V is 0.48. The net moment changes by −0.101 and +0.089 μB per formula unit."]}, "run_times": {"this_property": ["r²SCAN relaxation in a fixed cell, 8 runs (12 atoms, 700 k-points, spin-polarised): from 35 s (2 steps) to 55 s (3 steps) on 16 vCPUs (AMD EPYC), summing to 5.8 min."]}}